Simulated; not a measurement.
{"formula": "Hf3TaAl8", "space_group": "R3m", "property": "relaxed structure and formation energy", "method": {"name": "r²SCAN", "program": "dft", "known_error": "On alloys and other crystals with few anions or none in our tests, it missed measured formation enthalpies by 0.05 eV per atom and volumes by 1.5% on average. Its competing phases and elements may have used any of our builds. Put on one zero, their energies agreed within 0.13 meV per atom in nine of ten, but about one magnetic run in fifty ended in another state."}, "notes": ["A learned potential took the relaxation's first steps, and DFT finished it. No distortion of lower symmetry was looked for, except any that an order of spins or orbitals brings, so the crystal may be unstable against one.", "The values with spin–orbit coupling rest on a further run, with no atom moved. All the others leave it out.", "The hull is built from a list of measured and predicted phases of these elements, in the same method. Most of those were relaxed by a learned potential and then loosely by DFT, which in a few left the potential's cell as it was.", "In our tests the cohesive energies of 22 transition metals missed by 0.4 eV per atom on average, and a compound carries its elements' errors in proportion.", "The states at the Fermi level are averaged over about 0.1 eV.", "A label such as Hf1 counts that element's sites, in the structure's order.", "The formation energy is relative to hcp Hf, bcc Ta and fcc Al.", "Our list of phases has no other structure of this formula, so none was compared."], "values": {"formation_energy_eV_per_atom": -0.439, "energy_above_hull_meV_per_atom": 34, "cohesive_energy_eV_per_atom": 5.09, "band_gap_eV": 0.0, "states_at_fermi_level_per_eV_per_atom": 0.43, "unenhanced_sommerfeld_coefficient_mJ_per_K2_per_mol_of_atoms": 1.01, "density_g_per_cm3": 7.73, "volume_Å3_per_atom": 16.7, "magnetic_order": "none", "formation_energy_with_spin_orbit_eV_per_atom": -0.439, "band_gap_with_spin_orbit_eV": 0.0, "states_at_fermi_level_with_spin_orbit_per_eV_per_atom": 0.43, "dimensions_of_bonding": 3, "is_polar": true, "nearest_neighbours_Å": {"Al–Al": 2.59, "Hf–Al": 3.02, "Ta–Al": 3.04}, "neighbours": {"Hf1": "12 Al (3 at 3.02, 3 at 3.05 and 6 at 3.06 Å), 3 Ta at 3.19 Å and 1 Hf at 3.22 Å", "Hf2": "12 Al (9 at 3.06 and 3 at 3.07 Å) and 4 Hf (3 at 3.21 and 1 at 3.22 Å)", "Hf3": "12 Al (6 at 3.04, 3 at 3.06 and 3 at 3.11 Å), 1 Ta at 3.14 Å and 3 Hf at 3.21 Å", "Ta": "12 Al (6 at 3.04, 3 at 3.05 and 3 at 3.06 Å) and 4 Hf (1 at 3.14 and 3 at 3.19 Å)", "Al1": "6 Al (3 at 2.59 and 3 at 2.60 Å), 3 Hf at 3.05 Å and 3 Ta at 3.06 Å [icosahedron]", "Al2": "6 Al (3 at 2.61 and 3 at 2.62 Å) and 6 Hf at 3.06 Å [icosahedron]", "Al3": "6 Al (3 at 2.60, 2 at 2.61 and 1 at 2.62 Å), 1 Ta at 3.05 Å and 5 Hf (4 at 3.06 and 1 at 3.11 Å) [icosahedron]", "Al4": "6 Al (1 at 2.59, 2 at 2.60 and 3 at 2.61 Å), 4 Hf (1 at 3.02, 2 at 3.04 and 1 at 3.07 Å) and 2 Ta at 3.04 Å [icosahedron]"}, "lowest_mixture_of_other_formulas": [{"formula": "HfAl2", "space_group": "P6_3/mmc", "share_of_atoms": 0.75, "formation_energy_eV_per_atom": -0.512, "structure_is_from": "the Materials Project"}, {"formula": "TaAl3", "space_group": "I4/mmm", "share_of_atoms": 0.2, "formation_energy_eV_per_atom": -0.369, "structure_is_from": "the Materials Project"}, {"formula": "Ta2Al", "space_group": "P4_2/mnm", "share_of_atoms": 0.05, "formation_energy_eV_per_atom": -0.302, "structure_is_from": "the Materials Project"}], "energy_above_that_mixture_meV_per_atom": 34}, "structure": {"cell": {"a": 5.212, "c": 25.545}, "sites": [["Hf", "3a", 0, 0, 0], ["Hf", "3a", 0, 0, 0.1262], ["Hf", "3a", 0, 0, 0.503], ["Ta", "3a", 0, 0, 0.6257], ["Al", "3a", 0, 0, 0.3135], ["Al", "3a", 0, 0, 0.8138], ["Al", "9b", 0.1668, 0.8332, 0.3965], ["Al", "9b", 0.1665, 0.8335, 0.8975]], "relaxed_in": "r²SCAN", "before_relaxation": {"source": "a calculated one from the Alexandria database", "space_group": "R3m", "cell": {"a": 5.238, "c": 25.644}, "sites": [["Hf", "3a", 0, 0, 0], ["Hf", "3a", 0, 0, 0.1272], ["Hf", "3a", 0, 0, 0.5029], ["Ta", "3a", 0, 0, 0.6268], ["Al", "3a", 0, 0, 0.3139], ["Al", "3a", 0, 0, 0.8143], ["Al", "9b", 0.1667, 0.8333, 0.3969], ["Al", "9b", 0.1665, 0.8335, 0.8978]]}}, "notes_on_the_results": {"notes": ["No lower state came from starting with parallel or opposed spins."]}, "run_times": {"relaxation_and_ground_state": ["The learned potential PET-MAD, first guess at the structure, which DFT may not use (12 atoms): 8 s on 4 vCPUs (Intel Xeon).", "r²SCAN single point, 7 runs (12 atoms): from 13 s (49 k-points, spin-polarised) to 26 s (196 k-points, spin-polarised, light settings) on 4 vCPUs (AMD EPYC), summing to 2.3 min.", "r²SCAN single point, 3 runs (24 atoms, spin-polarised, light settings): from 14 s (98 k-points) to 29 s (100 k-points) on 16 vCPUs (AMD EPYC), summing to 68 s.", "r²SCAN relaxation (12 atoms, 196 k-points, 6 steps): 10 s on 16 vCPUs (AMD EPYC).", "r²SCAN single point with band energies (12 atoms, 256 k-points, bands at 150 k-points): 22 s on 16 vCPUs (Intel Xeon).", "r²SCAN single point with density of states (12 atoms, 108 k-points, 864-point k-mesh for the density of states): 11 s on 16 vCPUs (AMD EPYC).", "r²SCAN+SOC single point with density of states (12 atoms, 108 k-points, 864-point k-mesh for the density of states): 30 s on 16 vCPUs (AMD EPYC).", "Together these used 47 vCPU-minutes."]}}